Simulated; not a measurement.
{"formula": "PbB4O7", "space_group": "Pmn2_1", "property": "lattice thermal conductivity", "of": {"temperature_K": 600}, "method": {"name": "the phonons' Boltzmann equation with three-phonon, four-phonon and isotope scattering, and wave-like tunnelling between branches, on forces from r²SCAN", "program": "The DFT code, phono3py 4.13 and FourPhonon 1.3, with our own scripts for the force constants", "known_error": "In our test of r²SCAN near 300 K on 44 crystals that are bonded in three dimensions, it lay typically 13% above single crystals' measured values and 50% above polycrystals', and one in ten was off by a factor of 2."}, "notes": ["The conductivity is a mean over directions, for the perfect lattice as it is at 0 K, whether or not that survives to this temperature.", "The force constants were fitted to the forces in 70 randomly displaced supercells, with Born charges found by perturbation theory with r²SCAN.", "The strongest bonds set the cubic forces' share, which says little of a loosely held atom.", "The carriers' medians are weighted by the heat that each mode carries, and that of the free path needn't be the product of the other two. These medians follow whichever modes still carry the heat, so more scattering can raise them.", "Branches are counted from the lowest at each wavevector.", "The phonons' mesh has 243 wavevectors, and a listed mode's share of the heat is that of all its equivalent wavevectors together. The modes nearest Γ also stand for the longer waves that the mesh misses, so their shares, and those of the lowest frequencies, depend on the mesh.", "Tunnelling between branches is in the conductivity, and is left out of the shares of the heat and of the medians.", "Wavevectors q are in the reciprocal axes of the conventional cell.", "The vibrations are calculated without spin–orbit coupling, which can shift them with such heavy atoms.", "The remaining notes are on the crystal's structure and ground state.", "The gap in r²SCAN is typically 20 to 30% too narrow, by our tests.", "With spin–orbit coupling a gap in r²SCAN is usually too narrow, so it needn't be nearer the real one than the gap without."], "structure": {"cell": {"a": 10.858, "b": 4.46, "c": 4.249}, "sites": [["Pb", "2a", 0, 0.1962, 0], ["B", "4b", 0.1221, 0.6741, 0.4926], ["B", "4b", 0.2485, 0.8233, 0.9653], ["O", "2a", 0, 0.7641, 0.3852], ["O", "4b", 0.1367, 0.7304, 0.8245], ["O", "4b", 0.1446, 0.3609, 0.419], ["O", "4b", 0.2194, 0.872, 0.3197]], "relaxed_in": "r²SCAN", "starting_structure": "a measured one from the Crystallography Open Database"}, "values": {"conductivity_W_per_m_K": 5.0, "conductivity_by_axis_W_per_m_K": {"a": 4.1, "b": 5.6, "c": 5.4}, "isotopically_pure_conductivity_W_per_m_K": 5.1, "conductivity_in_100_nm_grains_W_per_m_K": 4.4, "conductivity_by_axis_within_one_100_nm_grain_W_per_m_K": {"a": 3.6, "b": 5.0, "c": 4.7}, "frequency_below_which_heat_is_carried_in_100_nm_grains_cm-1": {"50%": 234, "90%": 642}, "percent_of_heat_by_the_lowest_three_branches_in_100_nm_grains": 17, "lattice_thermal_diffusivity_mm2_per_s": 1.3, "isochoric_heat_capacity_MJ_per_m3_K": 3.89, "heat_carriers": {"median_free_path_nm": 3.7, "median_speed_km_per_s": 2.8, "median_lifetime_ps": 1.1, "percent_of_heat_capacity_that_carries_half_the_heat": 5.9}, "frequency_below_which_heat_is_carried_cm-1": {"50%": 194, "90%": 604}, "percent_of_heat_by_frequency_cm-1": {"0 to 100": 37, "100 to 200": 14, "200 to 300": 14, "300 to 400": 12, "400 to 500": 7, "500 to 600": 5, "600 to 700": 3, "700 to 800": 2, "800 to 900": 1, "over 900": 4}, "percent_of_heat_by_branch": {"1": 9, "2": 10, "3": 3, "4": 5, "5": 9, "6": 1, "7 to 72": 63}, "modes_that_carry_the_most_heat": [{"branch": 5, "at": "q = (1/3, 0, 0)", "equivalent_wavevectors": 2, "frequency_cm-1": 69, "speed_km_per_s": 4.7, "lifetime_ps": 21, "percent_of_heat": 4.3}, {"branch": 2, "at": "q = (0, 0, 1/9)", "equivalent_wavevectors": 2, "frequency_cm-1": 39, "speed_km_per_s": 3.9, "lifetime_ps": 31, "percent_of_heat": 3.3}, {"branch": 4, "at": "q = (0, 0, 1/9)", "equivalent_wavevectors": 2, "frequency_cm-1": 61, "speed_km_per_s": 5.1, "lifetime_ps": 13, "percent_of_heat": 2.3}, {"branch": 1, "at": "q = (0, 1/9, 0)", "equivalent_wavevectors": 2, "frequency_cm-1": 34, "speed_km_per_s": 3.5, "lifetime_ps": 23, "percent_of_heat": 1.9}, {"branch": 2, "at": "q = (0, 1/9, 0)", "equivalent_wavevectors": 2, "frequency_cm-1": 37, "speed_km_per_s": 3.9, "lifetime_ps": 18, "percent_of_heat": 1.8}, {"branch": 4, "at": "q = (0, 1/9, 0)", "equivalent_wavevectors": 2, "frequency_cm-1": 59, "speed_km_per_s": 4.0, "lifetime_ps": 15, "percent_of_heat": 1.6}, {"branch": 1, "at": "q = (1/3, 1/9, 0)", "equivalent_wavevectors": 4, "frequency_cm-1": 47, "speed_km_per_s": 2.1, "lifetime_ps": 23, "percent_of_heat": 1.5}, {"branch": 5, "at": "q = (1/3, 0, 1/9)", "equivalent_wavevectors": 4, "frequency_cm-1": 81, "speed_km_per_s": 3.1, "lifetime_ps": 10, "percent_of_heat": 1.4}], "heat_capacity_weighted_anharmonic_linewidth_percent_of_frequency": 2.1, "cubic_forces_at_classical_thermal_displacements_percent_of_harmonic": 14, "four_phonon_percent_of_heat_carrying_phonons_scattering": 13, "tunnelling_percent_of_conductivity": 20}, "ground_state": {"method": "r²SCAN", "program": "dft", "energy_above_hull_meV_per_atom": 0, "magnetic_order": "none"}, "notes_on_the_results": {"notes": ["The conductivity would be 16% higher without four-phonon scattering, and 1% lower in the relaxation-time approximation.", "Our own correction for the longest sound waves, which phono3py's mesh samples poorly, gives 8% of the conductivity.", "The grains' walls are taken to scatter every phonon. The conductivity in grains includes 1.0 W/(m K) of tunnelling, which was calculated again with the walls' scattering added to the modes' widths. The values by axis within one grain include tunnelling.", "Tunnelling isn't calculated again for the mean values without four-phonon scattering and with one isotope of each element, but is held at 1.00 W/(m K).", "By the fitted force constants, the lowest optical mode at Γ is 49 cm⁻¹, moving the atoms mostly along b, with 99% of its kinetic energy on Pb; and the lowest mode of the waves that double the cell, at q = (1/2, 0, 0), is 44 cm⁻¹, moving the atoms mostly along b, with 96% of its kinetic energy on Pb. A mode can be low because its atoms are heavy, so these shares needn't show which atom is held most loosely.", "A separate calculation of its harmonic spectrum, by frozen waves, found no imaginary mode at its own wavevectors."]}, "run_times": {"this_property": ["Drawing of randomly displaced supercells: 3 s on 4 vCPUs (AMD EPYC).", "r²SCAN single point, 64 runs: from 6 s (72 atoms, 2×2×2 k-mesh) to 21 s (120 atoms, 2×2×2 k-mesh) on 16 vCPUs, summing to 12 min.", "r²SCAN single point, 10 runs: from 12 s (72 atoms, 4 k-points) to 20 s (96 atoms, 2 k-points) on 4 vCPUs (AMD EPYC), summing to 2.7 min.", "r²SCAN DFPT permittivity and Born charges with their ground state (24 atoms, 60 k-points, further k-points of its own for the field's response): 13 s on 16 vCPUs (AMD EPYC).", "phono3py and FourPhonon, phonon Boltzmann transport with three-phonon scattering and randomly sampled four-phonon processes, after a fit of force constants to given forces (24 atoms, 243 three-phonon q-points): 7.3 min on 16 vCPUs (AMD EPYC).", "Together these used 5.4 vCPU-hours."]}}